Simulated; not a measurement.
{"material": "amorphous Sb₄₄Ge₂₁Se₂₄Te₁₁", "family": "selector and phase-change alloys", "design": {"base": "Sb", "second": "Te", "second_percent": 11, "third": "Ge", "third_percent": 21, "fourth": "Se", "fourth_percent": 24}, "nominal_atomic_percent": {"Ge": 21.0, "Sb": 44.0, "Se": 24.0, "Te": 11.0}, "method": "One cell of this glass, which learned potentials quenched from the melt and DFT then relaxed. One cell's values scatter about the glass's. The melts were cooled under a load, which was chosen to bring six trial glasses near their measured densities. So fast a quench leaves more disorder than a real glass has, and the composition may really crystallise or unmix. VASP then calculated the cells in r²SCAN+rVV10 at one k-point, without spin. A cell counts as relaxed if no force is over 0.15 eV/Å. A learned potential proposes how the ions follow a strain or a field, and directions in which it slides are pinned. That can leave one cell's modulus a fifth too high. The moduli are Voigt's averages, an upper bound. Neighbours are counted within 0.4 Å of the sum of their covalent radii but not across four-membered rings, and their means are over the atoms. The mean bond length averages each kind of bond's median. The formation energy is from the elements' crystals and molecules, whose runs had their own cutoff and k-meshes, with no correction. The electrons' responses are plain r²SCAN's. The spectrum is of independent electrons on a finer mesh, with the empty bands raised by HSE06's shift. Tauc's line is fitted where α is 100,000 to 400,000 per cm. The index is at 1550 nm, from that spectrum alone. The index leaves out the defects' absorption, below the Tauc gap or under 0.25 eV in r²SCAN. A nearly gapless cell's index can be a fifth from the others'.", "check_against_measurements": {"summary": "Against measurements on chalcogenide films and glasses, this method's mean error, and its root-mean-square error in a change, were: density 3% low and 4% (32 cases, and 1 with no value); Young's modulus 14% low and 20% (32 cases); index 7% high and 11% (18 cases); dielectric constant κ 4% high and 24% (8 cases, and 2 with no value); Tauc gap 22% low and 29% (27 cases). Over amorphous materials of all sorts, they were 1% high and 2% for 50 bond lengths, and 1% high and 13% for 53 coordination numbers. Between like materials the Tauc gap did no better than predicting no change. There were too few cases to judge dielectric constant κ. No formation energy or thermal conductivity was compared.", "properties": {"density": {"bar": "met", "least_change_taken_as_resolved": "10%"}, "Young's modulus": {"bar": "missed, with an error in a change of 20%, against a bar of 13% and 44% for predicting no change", "least_change_taken_as_resolved": "22%"}, "refractive index": {"bar": "missed, with an error in a change of 11%, against a bar of 3.5% and 22% for predicting no change", "least_change_taken_as_resolved": "13%"}, "mean bond length": {"bar": "missed, with an error in a change of 2.7% among films, against a bar of 2% and 22% for predicting no change", "least_change_taken_as_resolved": "4%"}, "mean coordination number": {"bar": "missed, with an error in a change of 13% (15% among films), against a bar of 10% and 69% for predicting no change", "least_change_taken_as_resolved": "17%"}}, "failed": {"Tauc gap, between like materials": "an error in a change of 29%, against a bar of 9% and 24% for predicting no change"}}, "atoms_in_the_cell": {"Ge": 21, "Sb": 44, "Se": 24, "Te": 11}, "density_g_per_cm3": 5.577, "youngs_modulus_gpa": 26.503, "mean_coordination": 2.92, "mean_bond_length_angstrom": 2.704, "formation_energy_ev_per_atom": 0.003, "bulk_modulus_gpa": 24.043, "shear_modulus_gpa": 10.068, "failures": [], "structure_from_the_learned_potential": {"cubic_cell_side_angstrom": 14.32, "positions_angstrom": {"Ge": [[11.633, 10.776, 8.439], [4.269, 4.303, 0.51], [10.903, 3.907, 13.07], [12.528, 7.189, 6.903], [1.654, 12.495, 2.303], [7.955, 5.511, 0.304], [13.05, 12.196, 12.118], [8.256, 4.646, 9.71], [6.182, 5.071, 1.958], [12.726, 12.752, 9.69], [11.344, 6.75, 1.489], [10.879, 7.758, 13.663], [0.769, 8.519, 12.966], [4.142, 9.934, 12.214], [6.01, 8.568, 9.425], [13.25, 5.973, 10.714], [11.086, 6.08, 11.939], [9.164, 13.929, 8.942], [6.805, 1.193, 1.767], [7.223, 3.775, 12.98], [7.153, 12.5, 11.667]], "Sb": [[3.447, 4.894, 11.965], [11.088, 13.715, 13.178], [5.697, 13.891, 4.394], [8.214, 8.014, 13.611], [8.407, 0.53, 6.529], [11.403, 0.735, 9.876], [9.0, 11.237, 8.673], [1.702, 2.568, 9.551], [10.725, 3.523, 5.943], [4.165, 1.052, 8.712], [10.723, 5.396, 8.109], [4.786, 10.188, 3.972], [3.22, 12.548, 4.607], [12.715, 1.719, 7.138], [2.676, 13.042, 9.635], [10.239, 11.568, 0.67], [7.179, 11.597, 3.107], [13.906, 6.7, 2.133], [0.388, 10.872, 7.082], [6.033, 13.238, 7.137], [14.096, 7.841, 8.974], [12.722, 5.472, 4.727], [2.633, 3.211, 2.402], [8.78, 6.081, 4.619], [0.122, 4.034, 0.996], [4.417, 5.632, 5.489], [4.945, 2.484, 4.909], [4.223, 10.547, 0.468], [3.818, 13.152, 13.605], [10.171, 4.374, 1.283], [6.28, 10.37, 6.499], [10.663, 0.998, 2.482], [3.206, 11.411, 7.302], [10.169, 8.269, 3.338], [13.236, 11.85, 4.751], [6.212, 7.064, 3.726], [8.883, 7.419, 7.134], [0.544, 2.086, 4.884], [12.649, 9.648, 13.063], [2.348, 5.847, 3.513], [1.703, 10.206, 11.068], [13.109, 2.474, 12.704], [3.48, 8.326, 6.224], [1.733, 9.047, 1.116]], "Se": [[8.505, 10.774, 5.189], [9.134, 2.795, 11.855], [7.181, 3.228, 3.205], [12.544, 0.616, 0.643], [13.295, 3.659, 10.195], [5.255, 11.44, 10.634], [5.874, 4.015, 11.036], [7.344, 0.194, 10.442], [3.464, 7.1, 1.338], [0.318, 13.551, 8.482], [14.275, 13.854, 3.468], [13.115, 3.04, 3.038], [11.578, 9.374, 6.357], [0.477, 6.141, 12.623], [11.957, 8.964, 10.012], [2.9, 0.079, 1.339], [5.676, 2.243, 14.112], [8.098, 8.904, 1.84], [2.931, 1.277, 6.42], [2.738, 4.892, 9.292], [0.966, 12.013, 12.996], [8.964, 1.251, 0.583], [10.18, 12.798, 2.943], [8.984, 6.677, 10.932]], "Te": [[2.363, 2.203, 12.238], [12.765, 10.537, 1.422], [11.515, 13.632, 6.117], [5.214, 7.577, 11.928], [0.72, 4.742, 6.118], [9.252, 10.975, 11.473], [0.882, 8.635, 5.23], [3.341, 8.198, 9.054], [6.702, 12.854, 14.167], [6.489, 6.232, 8.091], [6.781, 2.744, 7.153]]}}, "structure_relaxed_by_dft": {"cubic_cell_side_angstrom": 14.473, "positions_angstrom": {"Ge": [[11.69, 10.99, 8.504], [4.351, 4.333, 0.457], [10.99, 3.974, 13.031], [13.184, 7.7, 6.645], [1.9, 12.781, 2.391], [7.981, 5.487, 0.25], [13.064, 12.226, 12.283], [8.45, 4.595, 9.699], [6.262, 4.982, 1.985], [12.918, 12.82, 9.84], [11.372, 6.77, 1.483], [10.929, 7.856, 13.822], [0.785, 8.588, 13.124], [4.147, 10.09, 12.357], [5.902, 8.58, 9.605], [13.268, 6.148, 10.828], [11.111, 6.224, 12.025], [9.255, 14.266, 9.155], [6.873, 1.104, 1.666], [7.176, 3.848, 13.007], [7.22, 12.561, 11.782]], "Sb": [[3.381, 4.879, 12.089], [11.016, 13.72, 13.341], [6.135, 13.993, 4.571], [8.224, 8.018, 13.737], [8.795, 0.932, 6.702], [11.685, 0.745, 9.906], [9.071, 11.587, 8.753], [1.74, 2.38, 9.793], [10.768, 3.21, 6.193], [4.199, 1.05, 9.056], [10.775, 5.232, 8.26], [4.98, 10.197, 4.027], [3.593, 12.685, 4.644], [13.158, 1.865, 7.145], [2.747, 13.087, 9.753], [10.301, 11.675, 0.876], [7.345, 11.496, 2.96], [13.901, 6.791, 2.353], [0.615, 11.188, 7.125], [6.367, 13.131, 7.265], [14.057, 8.15, 9.197], [12.736, 5.494, 4.812], [2.483, 3.438, 2.256], [8.829, 5.932, 4.71], [14.396, 4.214, 1.069], [4.318, 5.611, 5.651], [5.037, 2.211, 5.076], [4.078, 10.763, 0.464], [3.886, 13.399, 13.725], [10.257, 4.356, 1.118], [6.582, 10.344, 6.486], [10.803, 1.087, 2.285], [3.505, 11.614, 7.388], [10.084, 8.206, 3.351], [13.543, 12.194, 4.844], [6.234, 6.893, 3.874], [9.001, 7.312, 7.22], [0.658, 2.192, 4.915], [12.775, 9.696, 13.286], [2.33, 5.967, 3.588], [1.697, 10.339, 11.222], [13.031, 2.353, 12.251], [3.601, 8.376, 6.416], [1.715, 9.13, 1.147]], "Se": [[8.72, 10.855, 5.017], [9.14, 2.938, 11.848], [7.293, 3.101, 3.135], [12.631, 0.584, 0.465], [13.439, 3.893, 10.103], [5.301, 11.565, 10.733], [5.765, 4.167, 11.114], [7.441, 0.19, 10.701], [3.489, 7.265, 1.484], [0.376, 13.715, 8.683], [0.171, 14.19, 3.504], [13.26, 3.083, 3.247], [11.822, 9.761, 6.377], [0.35, 6.231, 12.747], [11.775, 9.101, 10.008], [3.165, 0.171, 1.386], [5.712, 2.243, 14.207], [8.015, 8.815, 1.838], [3.069, 1.257, 6.717], [2.746, 4.738, 9.451], [0.859, 12.241, 13.043], [9.035, 1.155, 0.402], [10.461, 13.072, 3.043], [8.985, 6.68, 11.015]], "Te": [[2.082, 2.312, 12.601], [12.867, 10.646, 1.439], [11.831, 13.934, 6.232], [5.169, 7.695, 12.148], [0.564, 4.886, 6.316], [9.304, 11.013, 11.542], [0.968, 8.833, 5.395], [3.232, 8.123, 9.204], [6.683, 12.881, 14.276], [6.514, 6.326, 8.183], [6.812, 2.873, 7.206]]}}, "run_times": ["melt and quench on a learned NEP in LAMMPS, and an anneal on PET-MAD-S 1.6, 6 runs (100 atoms): 951 to 1,009 s each on 4 vCPUs (AMD EPYC).", "r²SCAN+rVV10 relaxation in VASP, 6 runs (100 atoms): 449 to 1,929 s each on 16 vCPUs (AMD EPYC, Intel Xeon).", "a step, with no result, 4 runs: 78 to 106 s each on 16 vCPUs (AMD EPYC, Intel Xeon).", "r²SCAN+rVV10 elastic constants in VASP, 6 runs (100 atoms): 639 to 1,339 s each on 16 vCPUs (AMD EPYC, Intel Xeon).", "HSE06 levels in VASP, 4 runs (100 atoms): 129 to 191 s each on 16 vCPUs (AMD EPYC, Intel Xeon).", "r²SCAN optical spectrum in VASP, 4 runs (100 atoms): 451 to 670 s each on 16 vCPUs (AMD EPYC, Intel Xeon)."]}